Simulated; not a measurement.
{"step": "C2H5* → C2H4* + H*", "face": "Mo₅Si₃(110)", "about": "Part of a network of reactions for the thermal atomic layer deposition of Mo5Si3 on itself. The slab was cut from the crystal at rev-vdW-DF2's lattice (a = 9.661, c = 4.905 Å), and is 6.8 Å thick, with its lowest 39% of atoms held and Si outermost. In rev-vdW-DF2 it had the lowest surface energy of 18 endings of 3 low-index faces that aren't polar, each in its smallest cell, at chemical potentials midway between those of the film's equilibria with its two neighbouring solids. In rev-vdW-DF2's tests of this slab with Cl, CO and an adatom, a finer k-mesh than the energies' moved an energy of adsorption by up to 0.01 eV (0.7%), a wider cell (where the site was the same) by 0.010 eV (0.5%), and more held layers by 0.11 eV (5.8%), where the percentages are of those energies' mean size.", "method": "Plane-wave PAW DFT in our DFT code. rev-vdW-DF2 made the structures and vibrations, from starts that learned potentials proposed, and r²SCAN+rVV10, optB88-vdW and RPBE are single points on those structures. optB88-vdW is close kin to rev-vdW-DF2, so their agreement shows little, and RPBE has no dispersion, so it binds large fragments too weakly. A star marks what is adsorbed. Each fragment is alone in its cell on a clean face, where a film that grows is crowded and rough. Energies are electronic, with no zero-point energy unless they say so. The slab is Mo30Si24, with its lowest 21 atoms held, in a cell of 1.01 nm² by 25 Å, with a dipole correction. Its k-mesh is 2×2 shifted for structures and 3×3 for energies, which are extrapolated from a Gaussian smearing of 0.2 eV. Each energy had a search for lower electronic states. rev-vdW-DF2's also tested for a magnet, and the other methods have spin only where it found one. Wavenumbers are with the slab held still, so by the reduced mass the stretch of a bond to one of its atoms is too low, by up to about half where that atom is much the lighter. Reactants and products are each at their lowest found, and apart, from runs that aren't among those timed here. Atoms count as bonded within 1.22 times the sum of their covalent radii plus 0.1 Å, and hollows of different stacking aren't told apart.", "search": "The learned potential PET-MAD began 18 scans and 40 guesses with the bonds half made, and refined the lowest, which it also tried at 24 other places. Another learned potential climbed from 32 copies of the lowest tops. DFT tried 2 of the lowest paths, and a lower one may exist. Moves between sites and conformers are taken to be faster than the step. One calculator jumped between all these structures, which is the likely cause of any warning on its trajectory's energy.", "known_errors": ["Against 15 barriers of small molecules on Ru, Rh, Ir and NiAl, derived from measurements (three are those of functionals that match molecular beams, one of them RPBE), the mean absolute error was 0.41 eV (46% of the mean size) in rev-vdW-DF2, 0.50 (55%) in r²SCAN+rVV10, 0.35 (39%) in optB88-vdW and 0.16 (18%) in RPBE. On average rev-vdW-DF2 put the 7 from the gas 0.56 eV (77%) too low, the 5 splittings on the surface 0.29 eV (31%) too low and the 3 recombinations 0.28 eV (22%) too high. In rev-vdW-DF2, 29 differences between them of over 0.2 eV (0.87 on average) were 58% off, and 86% had the right sign. So rev-vdW-DF2 missed our pass mark (0.2 eV and 25%, with differences under 50% off and 85% right in sign). RPBE met it. Trends between faces are barely tested. No measured case had a halogen, a precursor or a large ligand, or was on Mo or a silicide.", "A random 162 steps were searched again on PET-MAD alone, about three times as hard and from another seed. In rev-vdW-DF2 its top was over 0.1 eV lower (about 14% of a typical barrier) in 24, and that much higher in 11. Only 10 of the lower ones were converged saddles that lead to the products, and those were at most 0.5 eV lower.", "As a test of the program alone, VASP made r²SCAN+rVV10 single points on the same structures for 1099 steps of smaller fragments without spin. Its barriers differed from our DFT code's by a mean 0.004 eV (0.6% of their mean size), and by at most 0.03."], "outcome": "The top is a saddle that was converged on DFT's forces, with a negative curvature along its mode. DFT relaxations from its two sides gave the structures before and after it. Those could stop at 0.05 eV/Å, so either may be a shelf and no true minimum.", "top_above_the_reactants_eV": {"rev-vdW-DF2": 1.15, "r²SCAN+rVV10": 1.22, "optB88-vdW": 1.24, "RPBE": 1.39, "range": "0.24 eV, 19% of their mean size (0.09 eV without RPBE)"}, "reaction_energy_eV": {"rev-vdW-DF2": -0.35, "r²SCAN+rVV10": -0.42, "optB88-vdW": -0.32, "RPBE": -0.24, "range": "0.18 eV, 54% of their mean size (0.10 eV without RPBE)", "signs": "agree"}, "rates": {"about": "By transition-state theory, at kT/h over the highest in free energy of the top and the two sides, with no tunnelling, diffusion or count of equivalent paths. Where two fragments meet, a constant is per site, and is to be multiplied by both coverages. The adsorbate's atoms vibrate harmonically on a rigid slab, with imaginary modes and those under 50 cm⁻¹ raised to that, which understates the entropy of what is loosely bound.", "°C": [200, 300, 400], "forward": {"rev-vdW-DF2_zero_point_change_to_the_top_eV": -0.17, "rev-vdW-DF2_prefactor_over_the_top_at_300_°C_per_s": "1.6e+12", "log10_rate_constant_per_s": {"rev-vdW-DF2": [1.7, 3.5, 4.9], "r²SCAN+rVV10": [1.0, 3.0, 4.4], "optB88-vdW": [0.7, 2.8, 4.2], "RPBE": [-0.8, 1.5, 3.1], "range": [2.5, 2.0, 1.8], "range_without_RPBE": [1.0, 0.7, 0.7]}}, "backward": {"rev-vdW-DF2_zero_point_change_to_the_top_eV": -0.05, "rev-vdW-DF2_prefactor_over_the_top_at_300_°C_per_s": "7.3e+12", "log10_rate_constant_per_s": {"rev-vdW-DF2": [-2.7, 0.1, 2.0], "r²SCAN+rVV10": [-4.1, -1.1, 1.1], "optB88-vdW": [-3.3, -0.4, 1.6], "RPBE": [-4.0, -1.0, 1.2], "range": [1.4, 1.2, 0.9], "range_without_RPBE": [1.4, 1.2, 0.9]}}}, "in_rev-vdW-DF2": {"apart": {"C2H5*": "C to 1 Si", "C2H4*": "C to 1 Si (×2)", "H*": "H to 2 Mo"}, "along_the_path": {"before": {"eV_against_the_top_on_the_structures_mesh": -1.13, "parting_C4–H6_Å": 1.1, "bonded": "C to 1 Si"}, "top": {"eV_against_the_top_on_the_structures_mesh": 0.0, "parting_C4–H6_Å": 1.56, "bonded": "C to 1 Si; C to 1 Mo; H to 2 Mo"}, "after": {"eV_against_the_top_on_the_structures_mesh": -0.35, "parting_C4–H6_Å": 2.21, "bonded": "C to 1 Si; C to 1 Mo; H to 2 Mo"}}, "at_the_top": {"bonds_to_the_slab_Å": {"C1–Si(s)": [1.93], "C4–Mo(s)": [2.44], "H6–Mo(s)": [1.79, 2.11]}, "own_bonds_Å": {"C1–H2": 1.1, "C1–H3": 1.1, "C1–C4": 1.55, "C4–H5": 1.1, "C4–H7": 1.1}, "bader_charge_e": -0.88, "bader_charges_e": {"C1": -0.61, "H2": 0.02, "H3": 0.02, "C4": -0.2, "H5": 0.02, "H6": -0.15, "H7": 0.02}, "work_function_eV": {"clean": 4.92, "with_it": 4.47}, "d_band_centre_of_the_bonded_atoms_when_clean_eV": -0.32, "largest_move_of_a_slab_atom_Å": 0.15, "wavenumbers_cm-1": "934i 107 146 200 362 452 576 622 747 926 1023 1099 1139 1194 1359 1395 1700 2913 2940 2969 3024", "structure_Å": "C1 0.00 0.00 1.78; H2 -0.88 0.54 2.16; H3 0.80 0.12 2.53; C4 -0.32 -1.49 1.54; H5 -1.27 -1.75 2.04; H6 -0.99 -2.38 0.45; H7 0.45 -2.17 1.94; Si(s) 0.48 0.80 0.10; Mo(s) -0.02 -1.65 -0.87; Mo(s) -1.89 -3.63 -1.00"}}, "run_times": ["a search for a fragment's poses with the learned potential PET-MAD (61 atoms): 134 s on 16 vCPUs (AMD EPYC).", "a search for a step's saddles with the learned potential PET-MAD (61 atoms): 1,439 s on 16 vCPUs (AMD EPYC).", "rev-vdW-DF2 search for a saddle and its ends in our DFT code, with the learned potential PET-MAD choosing the steps (61 atoms): 550 s on 16 vCPUs (AMD EPYC).", "rev-vdW-DF2 relaxation of a slab in our DFT code (54 atoms): 20 s on 16 vCPUs (AMD EPYC).", "rev-vdW-DF2 single point on a slab in our DFT code, with a search for lower electronic states, 3 runs (54 to 61 atoms): 17 to 515 s each on 16 vCPUs (AMD EPYC, Intel Xeon).", "r²SCAN+rVV10 single point on a slab in our DFT code, with a search for lower electronic states, 2 runs (54 to 61 atoms): 51 to 137 s each on 16 vCPUs (AMD EPYC, Intel Xeon).", "optB88-vdW single point on a slab in our DFT code, with a search for lower electronic states, 2 runs (54 to 61 atoms): 41 to 48 s each on 16 vCPUs (AMD EPYC, Intel Xeon).", "RPBE single point on a slab in our DFT code, with a search for lower electronic states, 2 runs (54 to 61 atoms): 33 to 41 s each on 16 vCPUs (Intel Xeon).", "searches for saddles and their ends with a learned potential, and not DFT (61 atoms): 22 s on one shared H100.", "rev-vdW-DF2 force constants of an adsorbate by finite differences in our DFT code, 2 runs (61 atoms): 270 to 367 s each on 16 vCPUs (Intel Xeon)."]}